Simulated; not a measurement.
{"formula": "SrAu2Ge2", "space_group": "P4/nmm", "property": "orbital make-up of the electronic states", "method": {"name": "r²SCAN, with Löwdin's projections of the states", "program": "our DFT code", "known_error": "In our tests on 61 crystals, our DFT code and VASP agreed within 0.05 eV on a centre and 1 point on a share nine times in ten, but another choice of orbitals often changes a share by 10 to 60% of itself, and typically moves a centre by 0.1 eV, or by 0.3 for an early metal's d and 0.7 for a metal's p."}, "notes": ["Our DFT code projects the states on free atoms' orbitals, made orthogonal by Löwdin's method, and our own script averages over energy, so counts and shares are approximate.", "A shell's centre is the mean energy of the middle 80% of its filled states, over all its element's atoms, and its marks are the means around their 10% and 90% points. Its count includes its share of the bonds, so a formally empty shell has one too.", "Energies are from the Fermi level, and states are counted down to −12 eV, or −17 for Ge 4s and Ge 4p. A shell may have gaps between its marks, so its centre is a mean and needn't be a level. Weight in a distant band can pull a mark far out, and the centre too.", "Densities of states are of both spins, and are converged to about 5%, except beside narrow peaks and in dips. Those at the Fermi level are averaged over about 0.1 eV, so beside a steep edge they take in its tail.", "The rest of the states lies in shells that aren't named, such as most elements' outer s, or in no orbital, as between the atoms. Most metals' empty p shells aren't projected on, so their neighbours' counts and shares take in part of that weight.", "The empty d shell of Sr is projected on for the shares, and not for the counts.", "The d shell of Sr is wide enough to take in part of the neighbours' states, so its weight at the Fermi level can be too high.", "These states are calculated without spin–orbit coupling, which would split Au 5d."], "structure": {"origin_choice": 2, "cell": {"a": 4.492, "c": 10.66}, "sites": [["Sr", "2c", 0.25, 0.25, 0.2462], ["Au", "2a", 0.75, 0.25, 0], ["Au", "2c", 0.25, 0.25, 0.6301], ["Ge", "2b", 0.75, 0.25, 0.5], ["Ge", "2c", 0.25, 0.25, 0.8692]], "relaxed_in": "r²SCAN", "starting_structure": "a calculated one from the Open Quantum Materials Database"}, "values": {"filled_shells": {"Au 5d": {"electrons_per_atom": 9.6, "centre_eV": -5.09, "lower_mark_eV": -6.3, "upper_mark_eV": -3.4}, "Ge 4s": {"electrons_per_atom": 1.7, "centre_eV": -8.46, "lower_mark_eV": -10.7, "upper_mark_eV": -2.3}, "Ge 4p": {"electrons_per_atom": 3.2, "centre_eV": -3.21, "lower_mark_eV": -6.5, "upper_mark_eV": -0.5}}, "states_at_the_fermi_level_per_eV_per_atom": 0.35, "mean_states_per_eV_per_atom_in_ranges_from_the_fermi_level": {"−1.5 to 0 eV": 0.45, "−0.3 to 0 eV": 0.42, "0 to 0.3 eV": 0.33, "0 to 1.5 eV": 0.3}, "shares_at_the_fermi_level_percent": {"Ge 4p": 52, "Sr 4d": 17, "Au 5d": 13, "Ge 4s": 7, "the rest": 10}, "states_at_the_fermi_level_per_eV_per_atom_of_its_element": {"Sr 4d": 0.31, "Au 5d": 0.12, "Ge 4s": 0.061, "Ge 4p": 0.46}}, "ground_state": {"method": "r²SCAN", "program": "our DFT code", "energy_above_hull_meV_per_atom": 0, "magnetic_order": "none"}, "notes_on_the_results": {"notes": ["Within 1.5 eV of the Fermi level the density of states, per eV and atom and averaged over about 0.1 eV, is highest (0.52) at −1.15 eV. Within 1.5 eV of the Fermi level it is lowest (0.24) at +1.05 eV."]}, "run_times": {"this_property": ["Our DFT code, r²SCAN single point with density of states, 2 runs (10 atoms, 256 k-points, 1,575-point k-mesh for the density of states): 20 to 21 s each on 16 vCPUs (AMD EPYC).", "Of these, the runs added for the analysis of the shells (methods run: r²SCAN) used 5.6 vCPU-minutes.", "Of these, the runs added for the analysis of the Fermi level (methods run: r²SCAN) used 5.3 vCPU-minutes.", "A calculation may also rest on runs that weren't added for it."]}}